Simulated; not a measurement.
{"formula": "CaY2P", "space_group": "R-3m", "property": "optical response and colour of a metal", "method": {"name": "r²SCAN+rVV10", "program": "dft", "known_error": "In our tests on 21 metals, its reflectance near 633 nm missed the measured one by 4 percentage points in the median, but by 19 to 28 in copper, TiN and AuAl₂, and in an earlier test by 38 in VN."}, "notes": ["The spectrum is that of independent particles, without local fields or spin–orbit coupling. The free electrons' damping isn't calculated, but taken as 0.1 eV. The transitions between bands are smeared by 0.1 eV, and their lifetimes, which would smooth peaks and dips, are left out.", "A reflectance is a flat surface's at normal incidence, and the colour is that of its mirror reflection in daylight. They and ε are means over polarisations. The film is free-standing and has that mean ε, and the sunlight is AM1.5G. The sphere is far smaller than the wavelength, and a value for a range is a mean over photon energy. The dip is the lowest clear local minimum from 390 to 750 nm, and its place is only rough.", "These are the figures of the magnetic order that is given, and can change much with that order. The plasma energy and colour can be far off if the moments are false.", "The lowest plasmon is taken as the first energy at which ε₁ rises through zero with an ε₂ under 2, or under 5 if that zero is sharp. The strongest peak of energy loss can lie far higher."], "caution": "The crystal's structure or ground state is in some doubt; see the notes after the results.", "values": {"unscreened_plasma_energy_of_free_electrons_eV": 2.33, "least_unscreened_plasma_energy_over_polarisations_eV": 1.85, "polarisation_of_plasmon_and_onset": "across c", "lowest_plasmon_eV": 6.26, "interband_onset_eV": null, "reflectance_percent": {"450 nm": 24, "550 nm": 32, "633 nm": 41, "650 nm": 43}, "permittivity_at_633_nm": {"ε1": -2.1, "ε2": 6.3}, "dip_in_reflectance": {"wavelength_nm": 440, "reflectance_percent": 24}, "interband_ε2": {"0.5 eV": 33, "0.75 eV": 23, "1 eV": 22, "1.25 eV": 22, "1.5 eV": 13, "2 eV": 5.8, "3 eV": 5.1, "5 eV": 5.7}, "plasmonic_quality_−ε1/ε2_at_633_nm": 0.32, "colour_CIELAB": {"L*": 64, "a*": 4, "b*": 12, "C*": 13}, "sunlight_absorbed_by_an_opaque_piece_percent": 55, "daylight_through_a_10_nm_film_percent": 60, "width_of_hyperbolic_range_eV": 0.0, "absorption_of_a_small_sphere_in_water_um2_per_um3": {"400 to 700 nm": 27, "700 to 1350 nm": 11}, "mean_interband_ε2_from_800_to_2500_nm": 22}, "structure": {"cell": {"a": 3.909, "c": 28.638}, "sites": [["Ca", "3a", 0, 0, 0], ["Y", "6c", 0, 0, 0.2214], ["P", "3b", 0, 0, 0.5]], "relaxed_in": "r²SCAN+rVV10", "starting_structure": "a calculated one from the Alexandria database"}, "ground_state": {"method": "r²SCAN+rVV10", "program": "dft", "energy_above_hull_meV_per_atom": 68, "magnetic_order": "antiferromagnetic"}, "notes_on_the_results": {"notes": ["The free electrons' plasma energy is 2.33 eV (2.5 across c and 1.9 along c). The plasmon is given for light polarised across c, where the crystal conducts best. That polarisation's ε₁ first rises through zero at 0.35 eV, but with an ε₂ of 43 that is too damped to count as a plasmon. The lowest zero that is sharp, or has little loss, is the plasmon at 6.26 eV. By axis, the lowest plasmons are: 6.26 eV (a zero at 0.35 eV is too damped) across c and 7.91 eV (a zero at 0.32 eV is too damped) along c.", "Up to 8 eV, the mean ε₂ of the transitions between bands has local peaks of 32 at 0.5 eV and 6.6 at 3.7 eV. For light polarised across c, the ε₂ of the transitions between bands is already over 1 at 0.3 eV, the lowest energy that is looked at, so no onset is given. A clear window, in which it stays under 1 just above the plasmon, is looked for only where the plasmon lies under 5 eV.", "At 633 nm, by axis, ε is −0.03 + 5.3i across c and −6.1 + 8.4i along c. Depending on the polarisation, it reflects 32% across c and 59% along c, a contrast of 27 points.", "Between 0.5 and 5 eV, a small sphere of it in water absorbs with its most prominent peak at 2.23 eV, where its cross-section for each volume is 32 μm² per μm³ and ε is −2.7 + 3.8i for the polarisation that absorbs most. By 5 eV that cross-section has risen further, to 64. The sphere's plasmon needs ε₁ near −3.5 and a small ε₂.", "From 0.52 eV to 1.26 eV, ε₁ is negative for one polarisation and positive for another, and that is the widest of several such stretches. But to count as hyperbolic it has to be larger in size than ε₂ in both, and no such range is 0.05 eV wide. Within that stretch it comes nearest at 0.96 eV, where ε is −5.6 + 23i across c and 18 + 22i along c.", "The remaining notes are on the crystal's structure and ground state.", "Only some starts reach its moments, and DFT often gives such a metal moments that the real one lacks, so this one's may not be real."]}, "run_times": {"this_property": ["r²SCAN+rVV10 single point with independent-particle optics (4 atoms, 2,000 k-points, 69 bands, k·p interpolation between the k-points, spin-polarised): 66 s on 16 vCPUs (Intel Xeon)."]}}